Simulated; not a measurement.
{"formula": "HfV5Ga6", "space_group": "Cmmm", "property": "magnetic ground state among collinear orders", "method": {"name": "r²SCAN", "program": "dft", "known_error": "On metals of V to Ni other than oxides and halides in our tests, it told rightly whether a magnet has a net moment or is an antiferromagnet in 82 of 96, made strong magnets' net moments 14% too large on average, and gave moments to 13 of 22 that have no magnetic order. Its competing phases and elements may have used any of our builds. Put on one zero, their energies agreed within 0.13 meV per atom in nine of ten, but about one magnetic run in fifty ended in another state."}, "notes": ["The moments are spins alone, and a site's is that within a sphere whose radius is about 0.4 of its atom's shortest bond.", "A label such as V1 counts that element's sites, in the structure's order.", "The values with spin–orbit coupling rest on a further run, with no atom moved and the spins started along c. All the others leave it out.", "Plain r²SCAN's moments in the antiferromagnetic metals that we tested were about right where the measured ones are large, but 1 to 2 μB too high where those are about 2 μB or less. Plain r²SCAN also gives moments, small or large, to many metals that have no magnetic order.", "r²SCAN's large moments on V made several metals' volumes over 5% too large in our tests."], "caution": "Some of these results are doubtful; see the notes after them.", "structure": {"cell": {"a": 3.946, "b": 11.576, "c": 7.865}, "sites": [["Hf", "2a", 0, 0, 0], ["V", "2d", 0, 0, 0.5], ["V", "4i", 0, 0.3211, 0], ["V", "4j", 0, 0.3306, 0.5], ["Ga", "4l", 0, 0.5, 0.2555], ["Ga", "8n", 0, 0.1678, 0.256]], "relaxed_in": "r²SCAN", "starting_structure": "a calculated one from the Alexandria database"}, "values": {"magnetic_order": "antiferromagnetic", "kind_of_order_is_decided_in_this_method": true, "net_moment_μB_per_formula_unit": 0.0, "site_moments_μB": {"Hf": [0.31, -0.31], "V1": [1.71, -1.71], "V2": [1.45, -1.45], "V3": [1.81, -1.81]}, "with_spin_orbit": {"sizes_of_spin_moments_μB": {"Hf": 0.3, "V": {"from": 1.45, "to": 1.81}}}, "without_it_on_the_same_k_points": {"sizes_of_spin_moments_μB": {"Hf": 0.3, "V": {"from": 1.46, "to": 1.81}}}, "list_of_orders": [{"order": "the ground state's order (spins opposed in all of the V2–V2 pairs at 2.57 Å and all of the V1–V3 pairs at 2.78 Å)", "energy_meV_per_magnetic_atom": -136}, {"order": "spins opposed in all of the V2–V2 pairs at 2.57 Å (0.9 μB on only 4/5 of the V)", "energy_meV_per_magnetic_atom": -2.5}, {"order": "spins opposed in all of the V1–V3 pairs at 2.78 Å (0.8 μB on only 3/5 of the V)", "energy_meV_per_magnetic_atom": 0}]}, "ground_state": {"method": "r²SCAN", "program": "dft", "energy_above_hull_meV_per_atom": 67}, "notes_on_the_results": {"notes": ["By their coarse meshes of k-points, the list's energies can be several meV off.", "Spins are opposed in all of the V2–V2 pairs at 2.57 Å and in all of the V3–V3 pairs at 2.72 Å. The spins form alternating (101) layers, 1.8 Å apart. Only some starts reach its moments, and DFT often gives such a metal moments that the real one lacks, so this one's may not be real.", "This is the lowest state found from 22 collinear starts. The list's distances and energies, per V, are from rougher runs with fewer k-points, on one structure close to the final one. With the two compared states relaxed and with the full k-points, this state lies 93 meV per V below the state without moments."]}}